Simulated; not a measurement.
{"formula": "Li2WO3(TeO3)", "space_group": "P2_1/c", "property": "relaxed structure and ground state", "method": {"name": "RPBE", "program": "dft", "in_general": "The crystal is relaxed with density functional theory in a plane-wave PAW code, using RPBE, a GGA functional, with spin. DFT starts from a learned potential's guess (PET-MAD or PET-OMat) where that lies near the starting structure, and from the starting structure too where the guess goes far. A few collinear magnetic orders are tried wherever a moment survives, and the relaxation keeps the starting symmetry unless such an order lowers it. All this is at 0 K, for perfectly ordered crystals, without zero-point energy, spin–orbit coupling, a Hubbard U or long-range dispersion forces."}, "structure": {"cell": {"a": 5.506, "b": 13.611, "c": 8.743, "beta": 124.45}, "sites": [["Li", "4e", 0.0426, 0.0596, 0.2455], ["Li", "4e", 0.2706, 0.1353, 0.0228], ["W", "4e", 0.4747, 0.0953, 0.7546], ["Te", "4e", 0.1748, 0.7126, 0.9243], ["O", "4e", 0.1739, 0.0605, 0.7731], ["O", "4e", 0.1997, 0.6936, 0.7084], ["O", "4e", 0.2253, 0.2504, 0.6965], ["O", "4e", 0.309, 0.0142, 0.1687], ["O", "4e", 0.305, 0.0927, 0.5117], ["O", "4e", 0.3222, 0.654, 0.4612]], "relaxed_in": "RPBE", "starting_structure": "a measured one from the Crystallography Open Database", "before_relaxation": {"space_group": "P2_1/c", "cell": {"a": 5.395, "b": 12.944, "c": 8.527, "beta": 124.87}, "sites": [["Li", "4e", 0.043, 0.068, 0.2361], ["Li", "4e", 0.265, 0.146, 0.0212], ["W", "4e", 0.4721, 0.0929, 0.7549], ["Te", "4e", 0.1828, 0.7042, 0.9321], ["O", "4e", 0.1566, 0.0557, 0.7604], ["O", "4e", 0.1961, 0.6929, 0.7114], ["O", "4e", 0.2197, 0.2482, 0.6932], ["O", "4e", 0.3086, 0.0201, 0.1636], ["O", "4e", 0.3123, 0.0929, 0.5081], ["O", "4e", 0.331, 0.6574, 0.4691]]}}, "values": {"volume_Å3_per_atom": 13.51, "density_g_per_cm3": 5.18, "formation_energy_eV_per_atom": -1.75, "band_gap_eV": 3.65, "least_direct_gap_eV": 3.65, "magnetic_order": "none"}, "measured": ["Measured at 293 K: a = 5.395 Å, b = 12.944 Å, c = 8.527 Å and β = 124.87° (Nguyen and Halasyamani, Inorganic Chemistry, 2012; COD 4330276). The relaxed volume is 10.6% larger. In the measured cell, the relaxed fractional coordinates put every atom within 0.15 Å of its measured place."], "notes_on_the_results": {"notes": ["Relaxed Li₂WO₃(TeO₃): space group P2_1/c, 40 atoms in the primitive cell, 13.51 Å³ per atom, 5.18 g/cm³", "Neighbours: Li1 has 4 O (2 at 1.98, 1 at 2.02 and 1 at 2.20 Å) [LiO₄, with angles of 101 to 124°]. Li2 has 5 O at 2.02 to 2.34 Å. W has 6 O (3 at 1.77 to 1.82 and 3 at 2.11 to 2.41 Å) [WO₆ octahedron, uneven bonds, angles 76 to 103°]. Te has 3 O (1 at 1.90, 1 at 1.94 and 1 at 1.99 Å) [TeO₃ trigonal pyramid]. O1 and O4 have 1 W at 1.79 to 1.82 Å and 2 Li at 1.98 to 2.19 Å. O2 has 1 Te at 1.99 Å, 1 W at 2.11 Å and 1 Li at 2.34 Å. O3 has 1 Te at 1.90 Å, 1 Li at 2.28 Å and 1 W at 2.41 Å. O5 has 1 W at 1.77 Å and 1 Li at 1.98 Å. O6 has 1 Te at 1.94 Å, 2 Li at 2.18 and 2.20 Å and 1 W at 2.22 Å. The shortest Li–Li distance is 3.03 Å and Li–W 3.17 Å.", "Formation energy: −1.750 eV per atom, from bcc Li (space group Im-3m), bcc W (space group Im-3m), trigonal Te (space group P3_121) and O₂ molecules.", "Magnetism: no moments survive from a start with parallel spins.", "Band gap (RPBE): 3.65 eV, direct, at Γ. The conduction bands are as low at a point near k = (0.02, 0, −0.28), to within 0.01 eV. Here k is in the reciprocal axes of the conventional cell."]}, "run_times": {"this_calculation": ["The learned potential PET-MAD, first guess at the structure, which DFT may not use (40 atoms): 13 s on 4 vCPUs (Intel Xeon).", "RPBE single point (40 atoms, 20 k-points, spin-polarised): 56 s on 4 vCPUs (Intel Xeon).", "RPBE single point (40 atoms, 80 k-points): 27 s on 16 vCPUs (Intel Xeon).", "RPBE relaxation (40 atoms, 20 k-points, 11 steps): 15 s on 16 vCPUs (AMD EPYC).", "RPBE single point with band energies (40 atoms, 16 k-points, bands at 56 k-points): 14 s on 16 vCPUs (AMD EPYC).", "RPBE single point with band energies (40 atoms, 16 k-points, bands at 6 k-points): 23 s on 4 vCPUs (Intel Xeon).", "Together these used 21 vCPU-minutes."]}}